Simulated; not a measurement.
{"formula": "Ti2FeRh5B2", "space_group": "P4/mbm", "property": "relaxed structure and formation energy", "method": {"name": "r²SCAN", "program": "dft", "known_error": "On magnetic metals in our tests, it missed measured formation enthalpies by 0.08 eV per atom and volumes by 2% on average. Its competing phases and elements may have used one too. Put on one zero, their energies agreed within 0.13 meV per atom in nine of ten, but about one magnetic run in fifty ended in another state."}, "notes": ["A learned potential took the relaxation's first steps, and DFT finished it. No distortion of lower symmetry was looked for, except any that an order of spins or orbitals brings, so the crystal may be unstable against one.", "The hull is built from a list of measured and predicted phases of these elements, in the same method. Most of those were relaxed by a learned potential and then loosely by DFT, which in a few left the potential's cell as it was.", "In our tests the cohesive energies of 22 transition metals missed by 0.4 eV per atom on average, and a compound carries its elements' errors in proportion.", "The states at the Fermi level are averaged over about 0.1 eV.", "A label such as Rh1 counts that element's sites, in the structure's order.", "Our list of phases has no other structure of this formula, so none was compared.", "r²SCAN puts the magnetic metals Cr, Fe and Co too low in energy beside many of their compounds, so one that has been made can seem unstable, most of all where that element is among its competing phases. In our tests, the formation energies of CoSb, Co₂P, Zr₂Co, HfCo₂, FeGe, FeSi and Cr₃Si lay about 0.1 to 0.2 eV per atom above measured ones, but those of Pt's alloys with Cr or Fe (CrPt₃, FePt, FePt₃ and Fe₃Pt) lay about as far below.", "r²SCAN can give a metal moments that are too large, or that the real one lacks, and can choose the wrong order."], "structure": {"cell": {"a": 9.123, "c": 3.013}, "sites": [["Ti", "4g", 0.176, 0.676, 0], ["Fe", "2a", 0, 0, 0], ["Rh", "2c", 0, 0.5, 0.5], ["Rh", "8j", 0.0718, 0.2153, 0.5], ["B", "4g", 0.3747, 0.8747, 0]], "relaxed_in": "r²SCAN", "before_relaxation": {"source": "a calculated one from the Materials Project", "space_group": "P4/mbm", "cell": {"a": 9.087, "c": 3.111}, "sites": [["Ti", "4g", 0.176, 0.676, 0], ["Fe", "2a", 0, 0, 0], ["Rh", "2c", 0, 0.5, 0.5], ["Rh", "8j", 0.0732, 0.2138, 0.5], ["B", "4g", 0.375, 0.875, 0]]}}, "values": {"formation_energy_eV_per_atom": -0.645, "energy_above_hull_meV_per_atom": 63, "cohesive_energy_eV_per_atom": 6.01, "band_gap_eV": 0.0, "states_at_fermi_level_per_eV_per_atom": 0.52, "unenhanced_sommerfeld_coefficient_mJ_per_K2_per_mol_of_atoms": 1.23, "density_g_per_cm3": 9.11, "volume_Å3_per_atom": 12.54, "magnetic_order": "ferromagnetic", "kind_of_order_is_decided_in_this_method": true, "net_moment_μB_per_formula_unit": 3.74, "dimensions_of_bonding": 3, "is_polar": false, "nearest_neighbours_Å": {"Rh–B": 2.15, "Fe–Rh": 2.56, "Ti–B": 2.56}, "neighbours": {"Ti": "3 B (1 at 2.56 and 2 at 2.79 Å), 10 Rh (2 at 2.72, 4 at 2.77 and 4 at 2.89 Å) and 2 Ti at 3.01 Å", "Fe": "8 Rh at 2.56 Å [cube]", "Rh1": "4 B at 2.21 Å, 6 Rh (4 at 2.68 and 2 at 3.01 Å) and 4 Ti at 2.72 Å", "Rh2": "2 B at 2.15 Å (89° apart), 2 Fe at 2.56 Å, 6 Rh at 2.68 to 3.01 Å and 4 Ti (2 at 2.77 and 2 at 2.89 Å)", "B": "6 Rh (4 at 2.15 and 2 at 2.21 Å) and 3 Ti (1 at 2.56 and 2 at 2.79 Å)"}, "shortest_distances_of_other_pairs_Å": {"Fe–Fe": 3.01, "Ti–Fe": 3.36}, "lowest_mixture_of_other_formulas": [{"formula": "Ti2Rh6B", "space_group": "Fm-3m", "share_of_atoms": 0.6, "formation_energy_eV_per_atom": -0.731, "structure_is_from": "the Materials Project"}, {"formula": "TiB2", "space_group": "P6/mmm", "share_of_atoms": 0.2, "formation_energy_eV_per_atom": -1.115, "structure_is_from": "the Materials Project"}, {"formula": "FeRh", "space_group": "Pm-3m", "share_of_atoms": 0.2, "formation_energy_eV_per_atom": -0.235, "structure_is_from": "the Materials Project"}], "energy_above_that_mixture_meV_per_atom": 63}, "measured": ["Measured: saturation moment per atom 0.23 μB (5 K, at 7 T)."], "notes_on_the_results": {"notes": ["The formation energy is relative to ω-Ti (lower in r²SCAN than its usual form), ferromagnetic bcc Fe, fcc Rh and α-rhombohedral B.", "The relaxed crystal is itself among the listed phases, one from the Materials Project, and the Materials Project or the COD lists a sample in its space group."]}, "run_times": {"relaxation_and_ground_state": ["r²SCAN single point, 2 runs (20 atoms): 15 s (162 k-points, light settings) and 27 s (40 k-points, spin-polarised) on 4 vCPUs (AMD EPYC).", "r²SCAN single point, 13 runs (spin-polarised): from 11 s (20 atoms, 162 k-points, light settings) to 2.2 min (40 atoms, 162 k-points, light settings) on 16 vCPUs (AMD EPYC), summing to 9.2 min.", "r²SCAN relaxation, 4 runs (spin-polarised): from 46 s (20 atoms, 144 k-points, 9 steps) to 3.3 min (80 atoms, 36 k-points, 7 steps) on 16 vCPUs (AMD EPYC), summing to 8.7 min.", "r²SCAN single point with band energies (20 atoms, 352 k-points, bands at 114 k-points, spin-polarised): 35 s on 16 vCPUs (AMD EPYC).", "Together these used 5.0 vCPU-hours."]}}